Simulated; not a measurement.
{"formula": "In3SbTe2", "space_group": "P-3m1", "property": "Bader charges", "method": {"name": "r²SCAN+rVV10, with Bader's analysis of the density", "program": "our DFT code", "known_error": "In our tests on over 100 crystals, our DFT code's and VASP's mean charges of an element differed by 0.01 e in the median, and by about 0.3 e at most, in perchlorates, where our DFT code's match a calculation with all the electrons."}, "notes": ["Sites are numbered by element in the order of the structure's list, and are given only where an element's atoms differ by 0.05 e or more.", "A Bader charge is not an oxidation state: in a salt it's usually smaller, and in an alloy it also counts how the atoms share the space.", "Our own script averages the atoms' charges, and gives any maximum of the density on a bond between two like atoms of a non-metal or metalloid to those atoms.", "Electrons between the atoms, as in an electride, count as an atom's unless the density has a maximum there.", "The values leave out spin–orbit coupling."], "caution": "The crystal's structure or ground state is in some doubt; see the notes after the results.", "structure": {"cell": {"a": 4.343, "c": 10.575}, "sites": [["In", "1a", 0, 0, 0], ["In", "2d", "1/3", "2/3", 0.3453], ["Sb", "1b", 0, 0, 0.5], ["Te", "2d", "1/3", "2/3", 0.8313]], "relaxed_in": "r²SCAN+rVV10", "starting_structure": "a calculated one from the Alexandria database"}, "values": {"mean_charges_e": {"In": 0.64, "Sb": -0.56, "Te": -0.67}, "charges_of_unlike_sites_e": {"In1": 0.7, "In2": 0.6}, "mean_basin_volumes_Å3": {"In": 22.6, "Sb": 32.8, "Te": 36.2}}, "ground_state": {"method": "r²SCAN+rVV10", "program": "our DFT code", "energy_above_hull_meV_per_atom": 53, "magnetic_order": "none"}, "notes_on_the_results": {"notes": ["The remaining notes are on the crystal's structure and ground state.", "Another structure of this formula, one from the Materials Project in space group Immm, lies 9 meV per atom below the crystal."]}, "run_times": {"this_property": ["Our DFT code, r²SCAN+rVV10 single point with Bader charges (6 atoms, 576 k-points): 19 s on 4 vCPUs (AMD EPYC)."]}}